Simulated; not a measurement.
{"formula": "Au3SiBi", "space_group": "Pmn2_1", "property": "relaxed structure and formation energy", "method": {"name": "r²SCAN", "program": "our DFT code", "known_error": "On compounds other than oxides and halides in our tests, it missed measured formation enthalpies by 0.06 eV per atom and volumes by 1.6% on average. Its competing phases and elements may have used any of our builds. Put on one zero, their energies agreed within 0.13 meV per atom in nine of ten, but about one magnetic run in fifty ended in another state."}, "notes": ["The values with spin–orbit coupling rest on a further run, with no atom moved. All the others leave it out. In our tests on six compounds, our DFT code and VASP differed by 0.01 eV per atom on average in the coupling's effect on the formation energy.", "The hull is built from a list of measured and predicted phases of these elements, in the same method. Most of those were relaxed by a learned potential and then loosely by DFT, which in a few left the potential's cell as it was.", "In our tests the cohesive energies of 22 transition metals missed by 0.4 eV per atom on average, and a compound carries its elements' errors in proportion.", "Without spin–orbit coupling, which lowers free atoms of Tl, Pb, Bi and Po, the cohesive energy is too high.", "The states at the Fermi level are averaged over about 0.1 eV.", "A label such as Au1 counts that element's sites, in the structure's order.", "The formation energy is relative to fcc Au, diamond Si and rhombohedral Bi.", "Our list of phases has no other structure of this formula, so none was compared."], "values": {"formation_energy_eV_per_atom": 0.04, "energy_above_hull_meV_per_atom": 55, "cohesive_energy_eV_per_atom": 3.4, "band_gap_eV": 0.0, "states_at_fermi_level_per_eV_per_atom": 0.21, "unenhanced_sommerfeld_coefficient_mJ_per_K2_per_mol_of_atoms": 0.49, "density_g_per_cm3": 12.65, "volume_Å3_per_atom": 21.74, "magnetic_order": "none", "formation_energy_with_spin_orbit_eV_per_atom": 0.054, "band_gap_with_spin_orbit_eV": 0.0, "states_at_fermi_level_with_spin_orbit_per_eV_per_atom": 0.23, "dimensions_of_bonding": 3, "is_polar": true, "nearest_neighbours_Å": {"Au–Si": 2.38, "Au–Bi": 2.99}, "neighbours": {"Au1": "1 Si at 2.38 Å, 2 Au at 2.81 Å and 4 Bi (1 at 3.05, 2 at 3.13 and 1 at 3.15 Å)", "Au2": "2 Si at 2.48 and 2.50 Å (165° apart), 5 Au at 2.81 to 3.13 Å and 1 Bi at 2.99 Å", "Si": "5 Au (1 at 2.38, 2 at 2.48 and 2 at 2.50 Å) and 3 Bi (2 at 3.14 and 1 at 3.47 Å)", "Bi": "6 Au at 2.99 to 3.15 Å and 3 Si (2 at 3.14 and 1 at 3.47 Å)"}, "lowest_mixture_of_other_formulas": [{"formula": "Au4Si", "space_group": "I-42m", "share_of_atoms": 0.5, "formation_energy_eV_per_atom": -0.019, "structure_is_from": "OQMD"}, {"formula": "AuBi", "space_group": "P6_3/mmc", "share_of_atoms": 0.4, "formation_energy_eV_per_atom": -0.012, "structure_is_from": "Alexandria"}, {"formula": "Si", "share_of_atoms": 0.1}], "energy_above_that_mixture_meV_per_atom": 55}, "structure": {"cell": {"a": 5.771, "b": 6.083, "c": 6.193}, "sites": [["Au", "2a", 0, 0.0821, 0], ["Au", "4b", 0.245, 0.5378, 0.4032], ["Si", "2a", 0, 0.7097, 0.1162], ["Bi", "2a", 0, 0.118, 0.5081]], "relaxed_in": "r²SCAN", "before_relaxation": {"source": "a calculated one from the Alexandria database", "space_group": "Pmn2_1", "cell": {"a": 5.814, "b": 6.081, "c": 6.332}, "sites": [["Au", "2a", 0, 0.0824, 0], ["Au", "4b", 0.2461, 0.5353, 0.3942], ["Si", "2a", 0, 0.708, 0.114], ["Bi", "2a", 0, 0.1149, 0.5137]]}}, "notes_on_the_results": {"notes": ["DFT reaches this structure both by itself and after a learned potential has taken the relaxation's first steps. No distortion of lower symmetry was looked for, except any that an order of spins or orbitals brings, so the crystal may be unstable against one.", "No lower state came from starting with parallel spins."]}, "run_times": {"relaxation_and_ground_state": ["The learned potential PET-MAD, first guess at the structure, which DFT may not use (10 atoms): 21 s on 4 vCPUs (AMD EPYC).", "Our DFT code, r²SCAN single point, 13 runs (10 atoms): from 8 s (160 k-points, light settings) to 21 s (420 k-points) on 4 vCPUs, summing to 3.1 min.", "Our DFT code, r²SCAN single point, 5 runs (spin-polarised, light settings): from 14 s (10 atoms, 160 k-points) to 46 s (20 atoms, 80 k-points) on 16 vCPUs (Intel Xeon), summing to 2.7 min.", "Our DFT code, r²SCAN relaxation, 3 runs (10 atoms): from 8 s (200 k-points, 5 steps) to 51 s (420 k-points, 17 steps) on 16 vCPUs (AMD EPYC), summing to 74 s.", "Our DFT code, r²SCAN relaxation (10 atoms, 72 k-points, 6 steps): 14 s on 4 vCPUs (AMD EPYC).", "Our DFT code, r²SCAN single point with band energies (10 atoms, 200 k-points, bands at 205 k-points): 23 s on 16 vCPUs (Intel Xeon).", "Our DFT code, r²SCAN single point with density of states (10 atoms, 5×5×5 k-mesh, 10×10×10 k-mesh for the density of states): 8 s on 16 vCPUs (AMD EPYC).", "Our DFT code, r²SCAN+SOC single point with density of states (10 atoms, 5×5×5 k-mesh, 10×10×10 k-mesh for the density of states): 78 s on 16 vCPUs (Intel Xeon).", "Together these used 1.8 vCPU-hours."]}}